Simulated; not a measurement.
{"formula": "BaRuO4F", "space_group": "P-1", "property": "relaxed structure and formation energy", "method": {"name": "r²SCAN", "program": "dft", "known_error": "On oxides and halides in our tests, it missed measured formation enthalpies by 0.07 eV per atom and volumes by 1% on average. Its competing phases and elements may have used any of our builds. Put on one zero, their energies agreed within 0.13 meV per atom in nine of ten, but about one magnetic run in fifty ended in another state."}, "notes": ["The hull is built from a list of measured and predicted phases of these elements, in the same method. Most of those were relaxed by a learned potential and then loosely by DFT, which in a few left the potential's cell as it was.", "In our tests the cohesive energies of 22 transition metals missed by 0.4 eV per atom on average, and a compound carries its elements' errors in proportion.", "A label such as O1 counts that element's sites, in the structure's order.", "The formation energy is relative to bcc Ba, hcp Ru, O₂ molecules and F₂ molecules.", "Our list of phases has no other structure of this formula, so none was compared.", "Its gap is called direct or indirect in the zone of the magnetic cell, which is twice as large as the crystal's primitive cell and folds its bands.", "The calculation leaves out spin–orbit coupling, which is strong on Ru, and can change or remove the moments, and with them the order and any gap.", "r²SCAN can choose the wrong magnetic order, or give one to a crystal that really has none."], "caution": "Some of these results are doubtful; see the notes after them.", "values": {"formation_energy_eV_per_atom": -1.901, "energy_above_hull_meV_per_atom": 71, "cohesive_energy_eV_per_atom": 4.84, "band_gap_eV": 0.43, "gap_is_direct": false, "least_direct_gap_eV": 0.51, "density_g_per_cm3": 4.6, "volume_Å3_per_atom": 16.57, "magnetic_order": "antiferromagnetic", "kind_of_order_is_decided_in_this_method": true, "net_moment_μB_per_formula_unit": 0.0, "dimensions_of_bonding": 3, "is_polar": false, "nearest_neighbours_Å": {"Ru–O": 1.71, "Ba–F": 2.52}, "neighbours": {"Ba": "3 F (1 at 2.52, 1 at 2.53 and 1 at 2.58 Å) and 6 O at 2.85 to 3.13 Å [1 more O at 3.28 Å]", "Ru": "4 O (2 at 1.71, 1 at 1.74 and 1 at 1.75 Å) [RuO₄ tetrahedron, angles 105 to 119°]", "O1 and O4": "1 Ru at 1.71 Å and 1 Ba at 2.85 to 3.13 Å", "O2 and O3": "1 Ru at 1.74 to 1.75 Å and 2 Ba at 2.89 to 3.10 Å", "F": "3 Ba (1 at 2.52, 1 at 2.53 and 1 at 2.58 Å)"}, "lowest_mixture_of_other_formulas": [{"formula": "BaRu2O6", "space_group": "P-31m", "share_of_atoms": 0.643, "formation_energy_eV_per_atom": -1.666, "structure_is_by_analogy": true}, {"formula": "BaF2", "space_group": "Fm-3m", "share_of_atoms": 0.214, "formation_energy_eV_per_atom": -4.183, "structure_is_from": "the Materials Project"}, {"formula": "O2", "space_group": "C2/m", "share_of_atoms": 0.143, "formation_energy_eV_per_atom": -0.028, "structure_is_from": "the Materials Project"}], "energy_above_that_mixture_meV_per_atom": 71}, "structure": {"cell": {"a": 4.772, "b": 7.15, "c": 7.769, "alpha": 67.46, "beta": 72.46, "gamma": 89.09}, "sites": [["Ba", "2i", 0.1389, 0.3552, 0.2463], ["Ru", "2i", 0.3764, 0.1463, 0.7382], ["O", "2i", 0.11, 0.9438, 0.8411], ["O", "2i", 0.2245, 0.3512, 0.6008], ["O", "2i", 0.3172, 0.9181, 0.4093], ["O", "2i", 0.497, 0.7783, 0.1118], ["F", "2i", 0.3027, 0.5777, 0.8748]], "relaxed_in": "r²SCAN", "before_relaxation": {"source": "a calculated one from the Alexandria database", "space_group": "C2/m", "cell": {"a": 10.611, "b": 8.42, "c": 7.59, "beta": 104.36}, "sites": [["Ba", "4i", 0.1908, 0, 0.123], ["Ru", "4i", 0.3601, 0, 0.7391], ["O", "4i", 0.2862, 0, 0.5073], ["O", "4i", 0.4712, 0, 0.2247], ["O", "8j", 0.1873, 0.333, 0.1533], ["F", "4i", 0.0297, 0, 0.8227]]}}, "notes_on_the_results": {"notes": ["A learned potential took the first steps in at least one of the crystal's relaxations, and DFT finished the one that gave this structure. No distortion of lower symmetry was looked for, except any that an order of spins or orbitals brings, so the crystal may be unstable against one.", "The crystal's relaxation began in space group C2/m with 14 atoms in the primitive cell, and didn't keep that symmetry.", "Through its 6 O and 3 F, Ba shares edges with 4 Ba, and corners with 2 Ba and 6 Ru. Through its 4 O, Ru shares corners with 6 Ba.", "Without a U, the gap in r²SCAN of a compound with moments on an open d shell can be several times too narrow."]}, "run_times": {"relaxation_and_ground_state": ["The learned potential PET-MAD, first guess at the structure, which DFT may not use (14 atoms): 17 s on 4 vCPUs (AMD EPYC).", "r²SCAN single point, 3 runs (14 atoms): from 16 s (100 k-points, light settings) to 21 s (32 k-points, spin-polarised) on 4 vCPUs (AMD EPYC), summing to 57 s.", "r²SCAN single point, 43 runs (spin-polarised): from 9 s (14 atoms, 100 k-points, light settings) to 92 s (56 atoms, 30 k-points, light settings) on 16 vCPUs, summing to 15 min.", "r²SCAN relaxation, 8 runs (spin-polarised): from 13 s (14 atoms, 48 k-points, 5 steps) to 2.0 min (28 atoms, 45 k-points, 26 steps) on 16 vCPUs (AMD EPYC), summing to 6.1 min.", "r²SCAN relaxation, unconverged (28 atoms, 72 k-points, spin-polarised, 42 steps): 4.6 min on 16 vCPUs (AMD EPYC).", "r²SCAN single point, 19 runs (spin-polarised): from 36 s (14 atoms, 96 k-points, light settings) to 5.5 min (28 atoms, 120 k-points) on 4 vCPUs (Intel Xeon), summing to 34 min.", "r²SCAN relaxation, 2 runs (28 atoms, 48 k-points, spin-polarised): 21 s (3 steps) and 59 s (2 steps) on 16 vCPUs (Intel Xeon).", "r²SCAN single point with band energies, 3 runs (28 atoms, 120 k-points, spin-polarised): from 65 s (bands at 15 k-points) to 3.5 min (bands at 197 k-points) on 16 vCPUs (Intel Xeon), summing to 6.2 min.", "Together these used 11 vCPU-hours."]}}